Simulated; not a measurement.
{"formula": "BiMnPaO6", "space_group": "P312", "property": "electric field gradients and quadrupole couplings", "method": {"name": "r²SCAN+U (U = 1.7 eV on Mn)", "program": "dft", "known_error": "In our tests on 74 crystals, none a known magnet or with a U, 83 quadrupole couplings lay typically 10% from the measured ones, but small ones can be far off, and in four salts with nearly degenerate d orbitals Fe's Mössbauer splittings were mostly 1.6 to 3 times too large."}, "notes": ["The gradients are for atoms at rest. Vzz is the tensor's principal value of largest size. A coupling is the size of eQVzz/h, for the isotope's tabulated quadrupole moment Q (Stone, IAEA, INDC(NDS)-0833, 2021, and for Bi arXiv:2503.19488). The gradients are calculated with harder PAW data than usual, which can change the gradients at elements other than Bi by about a tenth.", "Spin–orbit coupling is left out, which can move the gradients at and beside Bi and Pa. In our tests it moved some heavy elements' by next to nothing, and Bi's in Bi₂Se₃ by over half.", "The gradients are those of the magnetic state, whose order, uneven filling of the orbitals or slight distortion can give a site a gradient or an asymmetry that the structure's symmetry forbids. Where it makes a site's atoms differ, the largest is given. An NQR line leaves out the hyperfine field of that order, which would split it.", "The remaining notes are on the crystal's structure and ground state.", "Few compounds of Pa have been made, so a missing competing phase is likelier than usual.", "In our tests on oxides, the gap in r²SCAN with a U missed measured ones by 0.5 eV on average, and was about as often too wide as too narrow.", "r²SCAN+U can choose the wrong magnetic order, or give one to a crystal that really has none."], "caution": "Some of these results are doubtful; see the notes after them.", "values": {"sites": {"Bi": {"Vzz_1e21_V_per_m2": 11.6, "asymmetry": 0.0, "Vzz_axis": "along c", "isotope": "209Bi", "quadrupole_coupling_size_MHz": 118, "highest_NQR_line_MHz": 19.7}, "Mn": {"Vzz_1e21_V_per_m2": 0.115, "asymmetry": 0.26, "isotope": "55Mn", "quadrupole_coupling_size_MHz": 0.919, "highest_NQR_line_MHz": 0.272}, "Pa": {"Vzz_1e21_V_per_m2": null}, "O": {"Vzz_1e21_V_per_m2": -6.76, "asymmetry": 0.83, "isotope": "17O", "quadrupole_coupling_size_MHz": 4.18, "highest_NQR_line_MHz": 1.14}}}, "structure": {"cell": {"a": 5.382, "c": 4.759}, "sites": [["Bi", "1a", 0, 0, 0], ["Mn", "1c", "1/3", "2/3", 0], ["Pa", "1f", "2/3", "1/3", 0.5], ["O", "6l", 0.0258, 0.3891, 0.2346]], "relaxed_in": "r²SCAN+U (U = 1.7 eV on Mn)", "starting_structure": "a calculated one from the Alexandria database"}, "ground_state": {"method": "r²SCAN+U", "program": "dft", "energy_above_hull_meV_per_atom": 195, "magnetic_order": "antiferromagnetic"}, "notes_on_the_results": {"notes": ["In 10²¹ V/m², Vzz comes out as −18.5 (asymmetry 0.01) at Pa. That isn't given as a value, since the f shell may be partly filled, and this calculation can't be relied on for which of its orbitals are filled.", "By Löwdin's projections, Bi's p orbital along the axis of Vzz holds 0.50 electrons, and the two across it 0.53 each on average. These counts move charge from anions to cations, so they compare only between sites with like neighbours, and to about 0.03 electron. In our tests an imbalance of under 0.2 electron followed the gradient poorly.", "Where the asymmetry is near 1, Vzz's sign and axis say little."]}, "run_times": {"this_property": ["r²SCAN+U single point with electric field gradients (18 atoms, 192 k-points, spin-polarised, 800 eV cutoff): 68 s on 16 vCPUs (Intel Xeon).", "r²SCAN+U single point (18 atoms, 192 k-points, spin-polarised): 52 s on 16 vCPUs (Intel Xeon).", "Together these used 32 vCPU-minutes."]}}